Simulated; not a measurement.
{"formula": "VS3", "space_group": "P2_1/m", "property": "surface energy and band edges", "of": {"face": "(1 0 2)", "termination": "half a plane of S, with S at 1.21 Å, V at 1.78 Å, S at 3.05 Å, S at 3.13 Å, half a plane of S at 4.02 Å and S at 4.26 Å beneath it as cut"}, "method": {"name": "r²SCAN+rVV10 on a slab, with HSE06 for the band edges that are marked so", "program": "dft", "known_error": "Magnets with a gap are untested, and on ten faces of other crystals ionisation energies were on average 0.8 eV too low in r²SCAN and 0.4 eV off in HSE06, and up to 1.7 and 1.1 too low."}, "notes": ["The slab was started in the crystal's magnetic order, and no other was tried at the face.", "The band edges are the crystal's own, and leave out the face's states in the gap.", "Layers, chains or molecules can stay where they began, with forces under the limit, so the outer atoms' moves are unsure.", "The moments are sizes, for each element's outermost atoms, however deep those lie. Each is within a sphere whose radius is about 0.4 of its atom's shortest bond, so a change in that bond at the face changes the value by that alone.", "The cut isn't flat, but goes round some atoms.", "The cut breaks 4.3 V–S (2.60 Å) bonds per nm², for the two new faces together.", "The slab's atoms weren't shaken in DFT, so any distortion that orders the orbitals at the face may have been missed. In our tests with a U on six faces whose ions have a choice of orbitals, shaking lowered two surface energies, by 12 and 23%.", "The slab is bare and stoichiometric. A learned potential (PET-OMat) chose its cut, and r²SCAN+rVV10 relaxed it from the crystal's own positions, with its middle held. A reconstruction may have been missed.", "The remaining notes are on the crystal's structure and ground state.", "Without a U, the gap in r²SCAN+rVV10 of a compound with moments on an open d shell can be several times too narrow.", "r²SCAN+rVV10 can choose the wrong magnetic order, or give one to a crystal that really has none."], "caution": "Some of these results are doubtful; see the notes after them.", "structure": {"cell": {"a": 4.859, "b": 3.341, "c": 8.851, "beta": 97.57}, "sites": [["V", "2e", 0.2143, 0.25, 0.3495], ["S", "2e", 0.0349, 0.25, 0.8182], ["S", "2e", 0.6263, 0.25, 0.8242], ["S", "2e", 0.7382, 0.25, 0.4535]], "relaxed_in": "r²SCAN+rVV10", "starting_structure": "a calculated one from the Alexandria database", "slab": {"atoms": 96, "thickness_A": 18.3, "surface_cell": {"a": 6.68, "b": 13.98, "gamma": 90.1}}}, "values": {"surface_energy_J_per_m2": 0.3, "ionisation_energy_eV": 4.93, "electron_affinity_eV": 4.47, "ionisation_energy_hse06_eV": 5.61, "electron_affinity_hse06_eV": 4.06, "gap_at_face_eV": 0.06, "empty_surface_states_below_conduction_bottom_eV": 0.39, "tensile_surface_stress_averaged_over_directions_N_per_m": 0.2, "outer_atoms_move_out_from_slab_middle_A": {"S": -0.29}, "moment_within_spheres_of_topmost_atoms_μB": {"V": 1.04}, "their_moment_within_spheres_in_the_crystal_μB": {"V": 1.07}}, "ground_state": {"method": "r²SCAN+rVV10", "program": "dft", "energy_above_hull_meV_per_atom": 23, "magnetic_order": "antiferromagnetic"}, "notes_on_the_results": {"notes": ["Relaxed in a learned potential, the crystal itself gains a little by distorting, which may have lowered this surface energy by up to 0.03 J/m².", "Another cut of this face, which the learned potential puts about as low or lower, wasn't calculated to the end or failed a check.", "The remaining notes are on the crystal's structure and ground state.", "Learned potentials relaxed some other structures of this formula and put them higher, and DFT didn't calculate them, so one may still be lower."]}, "run_times": {"this_property": ["The learned potential PET-OMat, first guess at the structure, which DFT may not use (16 atoms): 12 s on 4 vCPUs (Intel Xeon).", "The learned potential PET-OMat, screening and relaxations of candidate slabs, 3 runs (at most 96 atoms): from 76 s (1 face) to 5.8 min (14 faces) on 16 vCPUs, summing to 9.0 min.", "r²SCAN+rVV10 relaxation in a fixed cell (32 atoms, 16 k-points, spin-polarised, cell with vacuum, 4 steps): 4 s on one H100 GPU.", "r²SCAN+rVV10 relaxation in a fixed cell, 5 runs (spin-polarised, cell with vacuum): from 37 s (48 atoms, 16 k-points, 2 steps) to 4.7 min (96 atoms, 8 k-points, 5 steps) on 16 vCPUs (Intel Xeon), summing to 14 min.", "r²SCAN+rVV10 single point, 2 runs (spin-polarised): 3 s (16 atoms, 100 k-points) and 3 s (32 atoms, 25 k-points, cell with vacuum) on one H100 GPU.", "r²SCAN+rVV10 single point, 13 runs (spin-polarised): from 14 s (32 atoms, 9 k-points, cell with vacuum) to 12 min (96 atoms, 36 k-points, cell with vacuum) on 16 vCPUs, summing to 29 min.", "r²SCAN+rVV10 single point with band energies, 5 runs (spin-polarised): from 6 s (16 atoms, 24 k-points, bands at 1 k-point) to 5.9 min (112 atoms, 10 k-points, bands at 17 k-points, cell with vacuum) on 16 vCPUs (Intel Xeon), summing to 14 min.", "HSE06 single point with band energies (16 atoms, 24 k-points, bands at 2 k-points, spin-polarised): 28 s on 16 vCPUs (AMD EPYC).", "HSE06 single point, 3 runs (spin-polarised, cell with vacuum): from 2.2 min (32 atoms, 9 k-points) to 18 min (64 atoms, 6 k-points) on 16 vCPUs (Intel Xeon), summing to 27 min.", "r²SCAN+rVV10 relaxation in a fixed cell, with its SCF unconverged (64 atoms, 8 k-points, spin-polarised, cell with vacuum): 20 min on 16 vCPUs (Intel Xeon).", "r²SCAN+rVV10 relaxation in a fixed cell, unfinished (64 atoms, 8 k-points, spin-polarised, cell with vacuum): 5.0 h on 32 vCPUs (Intel Xeon).", "Together these used 190 vCPU-hours and 9 s of an H100.", "These runs were for 4 cuts of its faces together."]}}